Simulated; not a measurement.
{"formula": "SnSi2As4", "space_group": "P-42m", "property": "band gap", "method": {"name": "HSE06, without phonons or spin–orbit coupling, but for the values that name the coupling", "program": "dft", "known_error": "In our tests on 27 semiconductors to which it gave under 1 eV, HSE06 missed the measured gap by 0.2 eV on average."}, "notes": ["HSE06's band edges were sought on its k-mesh, at points where the ground state's bands lie at or near their edges, and where its own levels pointed to a narrower gap. So a place that symmetry doesn't fix is usually taken from those bands, and is only rough.", "The change that spin–orbit coupling makes to the gap is from HSE06 made self-consistent with it.", "Coordinates of k are in the reciprocal axes of the conventional cell."], "values": {"band_gap_eV": 0.31, "gap_type": "indirect", "valence_top_at": "near k = (0.31, 0.31, 0)", "conduction_bottom_at": "Γ", "least_direct_gap_eV": 0.49, "least_direct_gap_at": "Γ", "band_gap_with_spin_orbit_eV": 0.31, "least_direct_gap_with_spin_orbit_eV": 0.44}, "structure": {"cell": {"a": 5.406, "c": 5.717}, "sites": [["Sn", "1a", 0, 0, 0], ["Si", "2f", 0.5, 0, 0.5], ["As", "4n", 0.2889, 0.2889, 0.2479]], "relaxed_in": "r²SCAN", "starting_structure": "a calculated one from the Alexandria database"}, "ground_state": {"method": "r²SCAN", "program": "dft", "energy_above_hull_meV_per_atom": 69, "band_gap_eV": 0.08, "band_gap_with_spin_orbit_eV": 0.09, "magnetic_order": "none"}, "notes_on_the_results": {"notes": ["The coupling changes the ground state's gap by at most a third, and on average narrows its direct gaps by under a third of the least one, so the bands are taken not to be inverted by it."]}, "run_times": {"this_property": ["HSE06 single point with band energies, 2 runs (7 atoms, 5×5×5 k-mesh, bands at 5 k-points): 24 to 33 s each on 16 vCPUs (AMD EPYC).", "HSE06+SOC single point with band energies, 2 runs (7 atoms, 5×5×5 k-mesh): 1.8 min (bands at 1 k-point) and 3.3 min (bands at 5 k-points) on 16 vCPUs (AMD EPYC).", "Together these used 97 vCPU-minutes."]}}